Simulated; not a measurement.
{"formula": "Ag2TiF8", "space_group": "P-3m1", "property": "refractive index and optical absorption", "method": {"name": "r²SCAN by independent particles, moved to HSE06's gap, without excitons, local fields, phonons or spin–orbit coupling", "program": "dft", "known_error": "We have no test on magnets, and in our tests on 54 other crystals with direct gaps over 1.2 eV, it missed the refractive index measured below the gap by 3% on average."}, "notes": ["The onsets share the error of HSE06's gap. We have no test on such magnets, and in our tests on 44 magnetic insulators of 3d metals HSE06 missed the measured gap by 0.7 eV on average.", "The remaining notes are on the crystal's structure and ground state.", "r²SCAN can choose the wrong magnetic order, or give one to a crystal that really has none."], "caution": "Some of these results are doubtful; see the notes after them.", "structure": {"cell": {"a": 6.531, "c": 4.146}, "sites": [["Ag", "2d", "1/3", "2/3", 0.2469], ["Ti", "1a", 0, 0, 0], ["F", "2d", "1/3", "2/3", 0.7472], ["F", "6i", 0.1384, 0.8616, 0.2461]], "relaxed_in": "r²SCAN", "starting_structure": "a calculated one from the Alexandria database"}, "values": {"refractive_index_at_long_wavelengths": 2.22, "electronic_permittivity": 4.94, "refractive_index_at_589_nm": 2.75, "refractive_index_at_589_nm_by_polarisation": {"across c": 1.78, "along c": 4.05}, "birefringence_at_long_wavelengths": 1.302, "birefringence_at_589_nm": 2.267, "abbe_number": 1.6, "onset_of_direct_absorption_at_1_per_μm_eV": 2.78, "onset_above_band_gap_eV": 0.07, "onset_of_direct_absorption_at_10_per_μm_eV": 2.78, "direct_absorption_at_589_nm_per_μm": 0, "efficiency_of_an_ideal_solar_cell_0.5_μm_thick_by_direct_absorption_percent": 7.3}, "ground_state": {"method": "r²SCAN", "program": "dft", "energy_above_hull_meV_per_atom": 70, "magnetic_order": "antiferromagnetic"}, "notes_on_the_results": {"notes": ["Every transition is moved up by 1.88 eV, which makes the least direct gap 2.78 eV, as in HSE06. The band gap in HSE06 is 2.71 eV, and without phonons nothing is absorbed between the two.", "The transition across r²SCAN's least direct gap is allowed: its Kane energy 2|p|²/m is 1.34 eV, as a mean over polarisations (0.03 across c and 4.0 along c). Several states lie at each end, and the Kane energy is summed over those at one end.", "Up to 10 eV, the mean ε₂, smoothed by 0.1 eV, has 5 peaks, of which the lowest in energy and the most prominent are 26 at 2.8 eV, 2.9 at 6.6 eV, 1.6 at 7.7 eV and 2.2 at 8.7 eV.", "Sunlight (AM1.5G) offers 3.9 mA/cm² above the band gap of 2.71 eV, of which a film 500 nm thick on a mirror, with no reflection at its front, absorbs 3.3 by direct transitions. With only the radiative loss of a perfect absorber with that gap, a film's efficiency would be 7.3%. That is as uncertain as the absorption near the edge.", "The shift exceeds the gap that it corrects, so the strength of the absorption near the edge is uncertain. Where that absorption is strong, the index is uncertain too, even at long wavelengths. In a magnet one shift for all transitions is crude, and those within an ion's own shell, which colour many such crystals, are missing.", "The remaining notes are on the crystal's structure and ground state.", "Without a U, the gap in r²SCAN of a compound with moments on an open d shell can be several times too narrow."]}, "run_times": {"this_property": ["HSE06 single point with band energies (22 atoms, 36 k-points, bands at 5 k-points, spin-polarised): 2.0 min on 16 vCPUs (Intel Xeon).", "r²SCAN single point with independent-particle optics (22 atoms, 144 k-points, 182 bands, k·p interpolation between the k-points, spin-polarised): 30 s on 16 vCPUs (AMD EPYC).", "r²SCAN single point with independent-particle optics (22 atoms, 144 k-points, 1 k-point for the optics, 39 empty bands, spin-polarised): 14 s on 16 vCPUs (AMD EPYC).", "Together these used 44 vCPU-minutes."]}}